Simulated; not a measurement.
{"formula": "C6H3F3", "space_group": "C2/c", "property": "orbital make-up of the electronic states", "method": {"name": "r²SCAN+rVV10, with Löwdin's projections of the states", "program": "our DFT code", "known_error": "In our tests on 61 crystals, our DFT code and VASP agreed within 0.05 eV on a centre and 1 point on a share nine times in ten, but another choice of orbitals often changes a share by 10 to 60% of itself, and typically moves a centre by 0.1 eV, or by 0.3 for an early metal's d and 0.7 for a metal's p."}, "notes": ["Our DFT code projects the states on free atoms' orbitals, made orthogonal by Löwdin's method, and our own script averages over energy, so counts and shares are approximate.", "A shell's centre is the mean energy of the middle 80% of its filled states, over all its element's atoms, and its marks are the means around their 10% and 90% points. Its count includes its share of the bonds, so a formally empty shell has one too.", "What a shell has below the lowest energy that is counted, as in the 2s bands of N, O and F, is left out, so its count can be short.", "Energies are from the valence-band top, and states are counted down to −12 eV. A shell may have gaps between its marks, so its centre is a mean and needn't be a level. Weight in a distant band can pull a mark far out, and the centre too.", "The shares of the highest filled and the lowest empty state are means over any states that are degenerate with them. Those within 0.3 eV can differ, since a flatter band nearby can outweigh that state.", "The rest of the states lies in shells that aren't named, such as most elements' outer s, or in no orbital, as between the atoms.", "The remaining notes are on the crystal's structure and ground state.", "In a crystal of molecules, the gap in r²SCAN+rVV10 was typically 35 to 45% narrower than by G₀W₀ in our tests."], "values": {"filled_shells": {"C 2p": {"electrons_per_atom": 2.6, "centre_eV": -4.75, "lower_mark_eV": -9.6, "upper_mark_eV": -0.3}, "H 1s": {"electrons_per_atom": 0.7, "centre_eV": -5.43, "lower_mark_eV": -9.6, "upper_mark_eV": -3.1}, "F 2p": {"electrons_per_atom": 5.3, "centre_eV": -5.8, "lower_mark_eV": -9.0, "upper_mark_eV": -2.9}}, "shares_within_0.3_eV_of_the_valence_band_top_percent": {"C 2p": 86, "F 2p": 13, "the rest": 1}, "shares_within_0.3_eV_of_the_conduction_band_bottom_percent": {"C 2p": 89, "F 2p": 5, "the rest": 5}, "shares_of_the_highest_filled_state_percent": {"C 2p": 92, "F 2p": 8, "the rest": 1}, "shares_of_the_lowest_empty_state_percent": {"C 2p": 87, "F 2p": 5, "the rest": 7}}, "structure": {"cell": {"a": 7.315, "b": 11.351, "c": 6.574, "beta": 112.89}, "sites": [["C", "4e", 0, 0.0772, 0.25], ["C", "4e", 0, 0.8332, 0.25], ["C", "8f", 0.1761, 0.0151, 0.3071], ["C", "8f", 0.1789, 0.1066, 0.8077], ["H", "4e", 0, 0.738, 0.25], ["H", "8f", 0.1812, 0.3476, 0.1485], ["F", "4e", 0, 0.1949, 0.25], ["F", "8f", 0.1558, 0.4225, 0.6381]], "relaxed_in": "r²SCAN+rVV10", "starting_structure": "a measured one from the Crystallography Open Database"}, "ground_state": {"method": "r²SCAN+rVV10", "program": "our DFT code", "energy_above_hull_meV_per_atom": 338, "magnetic_order": "none"}, "notes_on_the_results": {"notes": ["The remaining notes are on the crystal's structure and ground state.", "Its volume ends 10% smaller and its cell's c ends 7% shorter than in the measured structure from which it began. The calculation leaves out thermal and zero-point expansion."]}, "run_times": {"this_property": ["Our DFT code, r²SCAN+rVV10 single point with density of states (24 atoms, 100 k-points, 900-point k-mesh for the density of states): 31 s on 16 vCPUs (AMD EPYC)."]}}